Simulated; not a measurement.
{"material": "amorphous SiO₂/largely crystalline HfO₂ with an oxide layer of 75% Lu and 25% Ga", "family": "dipole layers between amorphous silica and largely crystalline hafnia", "design": {"dopant": "Ga", "codopant": "Lu", "share": 75}, "added_cations_1e14_per_cm2": {"Ga": 1.81, "Lu": 5.44}, "method": "Learned potentials made this structure. NEP89 quenched the two films, and PET-MAD relaxed them, and then, with every mass set to 25 u, melted the middle of the stack at 5000 K, held it at 3200 K for 4.5 ps, cooled it to 1400 K in 9 ps and then to 100 K, and relaxed it. r²SCAN at 500 eV (PAW, Γ point, dipole correction) then relaxed it for up to 12 steps, towards 0.12 eV/Å. Atoms tagged 0 stayed where the potentials put them, and those tagged 2 moved as one body. The undoped stacks' and crystalline oxides' values were calculated beforehand in the DFT code, with the same PAW files. A threshold shift is the vacuum step of a blank, which is the same stack with a layer of HfO₂, less this stack's.", "check_against_measurements": "This method missed its check: for six elements, differences between mean shifts were 0.32 V off, where 0.25 was allowed and predicting no change gives 0.44. That supports a large change's direction, and not its size. The other quantities are unchecked. No measured shift was compared for Ga. No measured shift was compared for Lu.", "limits": "There is no silicon channel, gate metal or fixed charge, and the layer was put at the interface by hand. The potentials have no explicit long-range electrostatics. PET-MAD's energies favour large dipoles more than r²SCAN's do, so it probably exaggerates differences between layers. The slab's free faces can set its gap. The melt's height is fixed by an assumed volume for each oxide, which the added thickness mostly repeats.", "note": "This is one small glass. Its step scatters from glass to glass by 0.6 to 1.2 V, depending on the layer, so only the mean of many is a prediction. A state's shares are as the DFT code divides it among the atoms, and another division would give other shares.", "zero_of_the_shifts": "The blank only adds HfO₂ to HfO₂, which should shift nothing, yet its vacuum step lies 0.26 ± 0.05 V from that of the stack with no layer, for an unknown cause. So the zero of these shifts is unsure by about that much, and those from the blank were mostly more negative than the measured ones. This layer's mean shift is negative from the blank and positive from the stack with no layer, so the calculation doesn't show which way it moves a threshold.", "threshold_shift_of_all_cells_V": {"mean": -0.138, "standard_error": 0.07, "cells": 128, "mean_from_the_stack_with_no_layer": 0.127}, "r2SCAN": {"vacuum_step_hafnia_less_silica_eV": -2.304, "slab_gap_eV": 3.937, "highest_filled_state_shares": {"O": 0.95, "Si": 0.03, "Hf": 0.0, "Ga": 0.02, "Lu": 0.0}, "lowest_empty_state_shares": {"O": 0.4, "Si": 0.0, "Hf": 0.6, "Ga": 0.0, "Lu": 0.0}, "threshold_shift_V": 0.78, "largest_force_left_eV_per_angstrom": 0.094, "dopants": {"Ga": {"effective_coordination_number": 3.79, "oxygen_bond_angstrom": 1.841, "share_of_its_oxygens_on_Si": 0.57, "share_of_its_oxygens_on_Hf": 0.29}, "Lu": {"effective_coordination_number": 5.16, "oxygen_bond_angstrom": 2.184, "share_of_its_oxygens_on_Si": 0.31, "share_of_its_oxygens_on_Hf": 0.81}}, "Si_O_Si_bridges": 39, "oxygens_on_one_Si": 19, "O_O_bonds": 0}, "structure_from_the_learned_potentials": {"cell_angstrom": [10.5, 10.5, 29.0], "elements": "O Si Si O O O Si O O O O Si O Si Si O Si Si O O O Si Si O O O O O O O O O Si O O O Si Si O O O Si O O O O Si O Si O Si O O O O Si O O Si Si O O Si Si O O Si O Si O O O Hf O O Hf O O Hf O O O Hf Hf Hf O O Hf O O Hf O O Hf O O O Hf O O O O O O Hf Hf O O O O O O O O O O O Hf Hf O O O O O O Hf Hf O O Hf O O Hf Hf Hf O O O O Hf O Hf Hf Hf Ga Lu Lu O O O O O O Ga O O O Lu O O O Lu Lu Lu", "tags": "11011110011110101111101110110111100101000000001100000110011111001001000012212211222112212211122211111112211121121222122111212212221122222111122111111111111111111111", "positions_angstrom": [[1.63, 2.614, 9.578], [1.715, 8.038, 9.435], [0.545, 3.571, 8.871], [3.675, 3.36, 11.103], [0.061, 4.695, 10.027], [10.096, 0.394, 13.187], [3.385, 10.16, 11.167], [4.433, 6.752, 5.284], [5.133, 9.379, 5.78], [6.293, 8.989, 10.086], [4.879, 5.591, 9.5], [10.094, 6.152, 10.63], [1.029, 2.906, 12.105], [8.955, 9.348, 6.92], [6.927, 1.452, 12.657], [5.259, 4.156, 5.34], [8.742, 10.157, 19.916], [7.33, 9.038, 11.378], [10.101, 9.07, 19.765], [4.584, 0.308, 10.303], [9.958, 6.209, 12.294], [8.358, 6.497, 8.174], [9.796, 6.493, 13.939], [5.547, 4.668, 12.532], [2.489, 0.956, 11.507], [4.256, 7.725, 7.721], [8.725, 6.444, 9.767], [0.464, 7.48, 10.286], [6.817, 6.023, 8.098], [7.038, 10.372, 12.323], [8.761, 9.4, 10.636], [7.174, 7.731, 12.263], [5.9, 10.448, 9.458], [9.848, 2.943, 7.896], [9.446, 10.3, 8.134], [5.832, 2.124, 11.733], [4.066, 5.213, 5.718], [2.26, 2.521, 11.098], [5.896, 3.523, 7.75], [5.955, 1.586, 5.825], [10.474, 4.151, 5.607], [6.244, 3.152, 6.204], [1.408, 8.662, 7.957], [2.59, 8.597, 5.717], [10.284, 9.016, 5.995], [8.441, 7.936, 7.494], [5.301, 3.61, 11.368], [9.802, 1.322, 10.235], [6.064, 0.06, 6.438], [7.864, 3.404, 6.018], [1.165, 8.214, 6.424], [2.559, 4.74, 5.27], [1.379, 4.453, 7.773], [7.316, 0.775, 9.526], [10.329, 0.02, 15.683], [1.242, 4.994, 6.222], [0.971, 6.608, 6.253], [2.541, 6.652, 9.314], [0.515, 2.406, 19.154], [8.859, 0.196, 9.618], [8.402, 2.22, 12.752], [6.449, 3.935, 10.181], [9.262, 3.897, 6.682], [3.867, 6.323, 8.511], [2.496, 9.156, 10.261], [5.434, 0.229, 7.938], [4.122, 8.143, 6.123], [0.487, 6.058, 15.025], [6.134, 4.733, 8.811], [9.126, 5.378, 7.324], [7.634, 10.082, 6.281], [3.843, 5.244, 7.317], [1.604, 1.098, 16.215], [5.546, 7.582, 21.913], [5.545, 10.305, 21.72], [5.634, 10.045, 19.639], [9.046, 7.581, 21.912], [7.298, 5.096, 23.674], [1.446, 7.296, 16.565], [7.63, 0.73, 16.199], [9.048, 10.305, 21.72], [0.295, 2.655, 23.724], [9.046, 3.803, 23.301], [8.99, 4.535, 19.682], [6.937, 4.786, 16.638], [3.795, 5.096, 23.675], [9.044, 2.331, 21.912], [8.788, 7.454, 18.901], [3.795, 7.904, 23.727], [7.296, 2.654, 23.73], [3.409, 9.142, 14.445], [0.422, 1.07, 20.066], [3.368, 7.652, 16.037], [9.047, 9.052, 23.303], [0.296, 7.904, 23.726], [0.297, 10.346, 23.677], [6.356, 1.65, 14.168], [1.992, 5.578, 19.445], [3.703, 4.041, 19.209], [3.643, 1.593, 16.387], [9.503, 2.741, 18.57], [7.472, 7.975, 17.451], [4.764, 8.657, 18.736], [0.295, 5.096, 23.675], [2.047, 3.802, 23.301], [5.547, 1.082, 15.854], [8.84, 0.121, 18.296], [0.629, 3.862, 19.873], [7.296, 10.345, 23.677], [3.899, 0.741, 20.021], [0.425, 2.627, 15.54], [9.048, 5.056, 21.717], [1.67, 2.283, 18.047], [2.047, 10.304, 21.72], [5.547, 5.056, 21.718], [5.547, 2.331, 21.914], [7.547, 0.952, 20.109], [5.547, 3.802, 23.302], [7.296, 6.467, 22.201], [5.802, 0.825, 18.072], [5.14, 9.619, 15.511], [10.432, 6.247, 19.954], [2.047, 2.33, 21.912], [3.807, 9.34, 12.511], [3.796, 2.655, 23.727], [3.796, 1.216, 22.203], [5.398, 5.023, 19.636], [7.297, 7.904, 23.728], [2.045, 5.056, 21.718], [2.046, 9.052, 23.302], [10.13, 7.899, 17.292], [3.83, 6.307, 20.144], [0.295, 6.466, 22.2], [5.547, 9.052, 23.303], [0.295, 1.216, 22.202], [2.046, 7.582, 21.91], [3.796, 10.346, 23.678], [2.427, 0.277, 14.608], [1.744, 10.154, 17.718], [1.587, 9.455, 19.479], [1.443, 5.426, 17.46], [7.295, 1.216, 22.203], [3.796, 6.467, 22.2], [7.652, 1.886, 18.0], [0.188, 9.479, 14.083], [6.792, 6.031, 13.356], [5.324, 7.73, 16.928], [8.374, 3.289, 16.293], [6.155, 6.077, 15.368], [5.694, 5.789, 17.885], [1.513, 8.357, 14.593], [8.624, 5.453, 14.429], [7.1, 3.639, 19.226], [10.124, 1.737, 11.94], [1.942, 7.62, 18.781], [8.768, 5.448, 17.845], [7.584, 8.956, 19.911], [8.729, 9.305, 16.426], [7.507, 6.148, 20.055], [9.386, 8.076, 14.282], [5.931, 3.015, 16.882], [10.259, 4.482, 16.312], [3.894, 2.135, 18.397], [9.071, 1.731, 14.842]]}, "structure_after_r2SCAN": {"cell_angstrom": [10.5, 10.5, 29.0], "elements": "O Si Si O O O Si O O O O Si O Si Si O Si Si O O O Si Si O O O O O O O O O Si O O O Si Si O O O Si O O O O Si O Si O Si O O O O Si O O Si Si O O Si Si O O Si O Si O O O Hf O O Hf O O Hf O O O Hf Hf Hf O O Hf O O Hf O O Hf O O O Hf O O O O O O Hf Hf O O O O O O O O O O O Hf Hf O O O O O O Hf Hf O O Hf O O Hf Hf Hf O O O O Hf O Hf Hf Hf Ga Lu Lu O O O O O O Ga O O O Lu O O O Lu Lu Lu", "tags": "11011110011110101111101110110111100101000000001100000110011111001001000012212211222112212211122211111112211121121222122111212212221122222111122111111111111111111111", "positions_angstrom": [[1.683, 2.645, 9.555], [1.711, 8.036, 9.43], [0.545, 3.571, 8.871], [3.786, 3.334, 11.058], [0.049, 4.671, 10.028], [10.304, 0.328, 13.011], [3.426, 10.173, 11.08], [4.433, 6.752, 5.284], [5.133, 9.379, 5.78], [6.336, 9.041, 10.094], [4.875, 5.579, 9.502], [10.095, 6.13, 10.603], [1.143, 2.948, 12.071], [8.955, 9.348, 6.92], [7.093, 1.491, 12.582], [5.259, 4.156, 5.34], [9.082, 10.059, 19.665], [7.404, 9.081, 11.357], [10.443, 8.983, 19.53], [4.606, 0.371, 10.244], [9.872, 6.102, 12.27], [8.358, 6.497, 8.174], [9.986, 6.452, 13.911], [5.636, 4.631, 12.518], [2.532, 0.961, 11.47], [4.256, 7.725, 7.721], [8.73, 6.449, 9.764], [0.485, 7.455, 10.324], [6.817, 6.023, 8.098], [7.157, 10.392, 12.34], [8.822, 9.44, 10.605], [7.274, 7.762, 12.229], [5.939, 10.488, 9.443], [9.848, 2.943, 7.896], [9.446, 10.3, 8.134], [5.982, 2.112, 11.641], [4.066, 5.213, 5.718], [2.356, 2.535, 11.053], [5.896, 3.523, 7.75], [5.955, 1.586, 5.825], [10.474, 4.151, 5.607], [6.244, 3.152, 6.204], [1.408, 8.662, 7.957], [2.59, 8.597, 5.717], [10.284, 9.016, 5.995], [8.441, 7.936, 7.494], [5.398, 3.59, 11.337], [9.861, 1.371, 10.146], [6.064, 0.06, 6.438], [7.864, 3.404, 6.018], [1.165, 8.214, 6.424], [2.559, 4.74, 5.27], [1.379, 4.453, 7.773], [7.352, 0.815, 9.51], [10.661, -0.034, 15.505], [1.242, 4.994, 6.222], [0.971, 6.608, 6.253], [2.546, 6.656, 9.32], [0.842, 2.318, 18.945], [8.892, 0.235, 9.591], [8.591, 2.212, 12.65], [6.544, 3.986, 10.174], [9.262, 3.897, 6.682], [3.867, 6.323, 8.511], [2.473, 9.186, 10.23], [5.434, 0.229, 7.938], [4.122, 8.143, 6.123], [0.772, 6.0, 14.836], [6.134, 4.733, 8.811], [9.126, 5.378, 7.324], [7.634, 10.082, 6.281], [3.843, 5.244, 7.317], [1.93, 1.042, 16.006], [5.892, 7.45, 21.679], [5.891, 10.173, 21.486], [5.975, 9.917, 19.395], [9.392, 7.45, 21.678], [7.644, 4.964, 23.44], [1.777, 7.232, 16.39], [7.928, 0.641, 15.963], [9.394, 10.173, 21.486], [0.641, 2.523, 23.49], [9.392, 3.671, 23.067], [9.333, 4.438, 19.463], [7.326, 4.738, 16.319], [4.141, 4.964, 23.44], [9.39, 2.199, 21.678], [9.136, 7.36, 18.656], [4.141, 7.772, 23.492], [7.642, 2.522, 23.496], [3.692, 9.053, 14.258], [0.759, 0.965, 19.838], [3.682, 7.559, 15.821], [9.393, 8.92, 23.069], [0.642, 7.772, 23.492], [0.643, 10.215, 23.443], [6.539, 1.795, 14.069], [2.347, 5.49, 19.217], [4.075, 3.959, 18.967], [3.96, 1.539, 16.199], [9.835, 2.645, 18.37], [7.813, 7.86, 17.193], [5.137, 8.543, 18.463], [0.641, 4.965, 23.44], [2.393, 3.67, 23.067], [5.843, 0.99, 15.686], [9.162, 0.042, 18.058], [0.971, 3.765, 19.667], [7.642, 10.213, 23.443], [4.2, 0.582, 19.795], [0.762, 2.554, 15.334], [9.394, 4.924, 21.483], [1.999, 2.198, 17.846], [2.393, 10.173, 21.486], [5.893, 4.924, 21.484], [5.893, 2.199, 21.68], [7.889, 0.841, 19.89], [5.893, 3.671, 23.067], [7.642, 6.335, 21.967], [6.122, 0.74, 17.872], [5.437, 9.546, 15.285], [10.787, 6.153, 19.74], [2.393, 2.198, 21.678], [3.968, 9.291, 12.331], [4.142, 2.523, 23.493], [4.142, 1.084, 21.968], [5.778, 4.953, 19.38], [7.643, 7.772, 23.494], [2.391, 4.924, 21.484], [2.392, 8.92, 23.068], [10.461, 7.849, 17.077], [4.191, 6.212, 19.91], [0.641, 6.334, 21.966], [5.893, 8.92, 23.069], [0.641, 1.084, 21.967], [2.392, 7.45, 21.676], [4.142, 10.214, 23.444], [2.733, 0.202, 14.414], [2.094, 10.06, 17.486], [1.938, 9.383, 19.25], [1.794, 5.34, 17.252], [7.641, 1.084, 21.969], [4.142, 6.335, 21.966], [7.963, 1.84, 17.795], [0.499, 9.457, 13.904], [7.096, 5.92, 13.116], [5.675, 7.616, 16.626], [8.738, 3.192, 16.131], [6.386, 6.012, 15.096], [6.12, 5.698, 17.626], [1.782, 8.308, 14.435], [8.856, 5.416, 14.541], [7.452, 3.532, 19.098], [10.297, 1.73, 11.825], [2.278, 7.536, 18.566], [9.131, 5.361, 17.637], [7.922, 8.858, 19.658], [9.031, 9.224, 16.178], [7.851, 6.055, 19.836], [9.638, 8.045, 14.18], [6.317, 2.951, 16.726], [10.623, 4.39, 16.131], [4.214, 2.035, 18.21], [9.379, 1.662, 14.679]]}, "run_times": ["melt and quench of 2 cells with the learned potential PET-MAD, 64 runs (164 atoms): 2,304 to 6,166 s each on 4 vCPUs (AMD EPYC, Intel Xeon).", "r²SCAN relaxation, 128 runs (164 atoms): 111 to 1,505 s each on 16 vCPUs (AMD EPYC, Intel Xeon).", "HSE06 single point, 4 runs (164 atoms): 470 to 1,416 s each on 16 vCPUs (AMD EPYC, Intel Xeon)."]}